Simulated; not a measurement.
{"step": "CH3N(CH3)CH2CHN(CH3)CH3* + O* → CH3N(CH3)CHCHN(CH3)CH3* + OH*", "face": "Co(0001)", "about": "Part of a network of reactions for the thermal atomic layer deposition of Co on itself. The slab was cut from the crystal at rev-vdW-DF2's lattice (a = 2.478, c = 4.003 Å), and is 6.0 Å thick, with its lowest 50% of atoms held. It's a magnet in rev-vdW-DF2, with up to 1.7 μB on an atom, and the learned potentials that proposed its structures take no spin. In rev-vdW-DF2's tests of this slab with Cl, CO and an adatom, a finer k-mesh than the energies' moved an energy of adsorption by up to 0.02 eV (1.2%), a wider cell (where the site was the same) by 0.01 eV (0.7%), and more held layers by 0.02 eV (0.9%), where the percentages are of those energies' mean size. r²SCAN+rVV10 makes the clean slab a stronger magnet than rev-vdW-DF2 does (1.80 μB an atom against 1.67), and can stand apart on it: counted from CH₄ and H₂, it puts a C atom 0.67 eV higher, against at most 0.13 on the pure metals without spin.", "method": "Plane-wave PAW DFT in our DFT code. rev-vdW-DF2 made the structures and vibrations, from starts that learned potentials proposed, and r²SCAN+rVV10, optB88-vdW and RPBE are single points on those structures. optB88-vdW is close kin to rev-vdW-DF2, so their agreement shows little, and RPBE has no dispersion, so it binds large fragments too weakly. A star marks what is adsorbed. Each fragment is alone in its cell on a clean face, where a film that grows is crowded and rough. Energies are electronic, with no zero-point energy unless they say so. The slab is Co64, with its lowest 32 atoms held, in a cell of 0.85 nm² by 22.5 Å, with a dipole correction. Its k-mesh is 2×2 shifted for structures and 3×3 shifted for energies, which are extrapolated from a Gaussian smearing of 0.2 eV. Each energy had a search for lower electronic states. rev-vdW-DF2's also tested for a magnet, and the other methods have spin only where it found one. Wavenumbers are with the slab held still, so by the reduced mass the stretch of a bond to one of its atoms is too low, by up to about half where that atom is much the lighter. Reactants and products are each at their lowest found, and apart, from runs that aren't among those timed here. Atoms count as bonded within 1.22 times the sum of their covalent radii plus 0.1 Å, and hollows of different stacking aren't told apart.", "search": "The learned potential PET-MAD began 18 scans and 40 guesses with the bonds half made, and refined the lowest, which it also tried at 24 other places. Another learned potential climbed from 32 copies of the lowest tops. DFT tried 4 of the lowest paths, and a lower one may exist. Moves between sites and conformers are taken to be faster than the step. One calculator jumped between all these structures, which is the likely cause of any warning on its trajectory's energy.", "known_errors": ["Against 15 barriers of small molecules on Ru, Rh, Ir and NiAl, derived from measurements (three are those of functionals that match molecular beams, one of them RPBE), the mean absolute error was 0.41 eV (46% of the mean size) in rev-vdW-DF2, 0.50 (55%) in r²SCAN+rVV10, 0.35 (39%) in optB88-vdW and 0.16 (18%) in RPBE. On average rev-vdW-DF2 put the 7 from the gas 0.56 eV (77%) too low, the 5 splittings on the surface 0.29 eV (31%) too low and the 3 recombinations 0.28 eV (22%) too high. In rev-vdW-DF2, 29 differences between them of over 0.2 eV (0.87 on average) were 58% off, and 86% had the right sign. So rev-vdW-DF2 missed our pass mark (0.2 eV and 25%, with differences under 50% off and 85% right in sign). RPBE met it. Trends between faces are barely tested. No measured case had a halogen, a precursor or a large ligand, or was on Mo or a silicide.", "A random 162 steps were searched again on PET-MAD alone, about three times as hard and from another seed. In rev-vdW-DF2 its top was over 0.1 eV lower (about 14% of a typical barrier) in 24, and that much higher in 11. Only 10 of the lower ones were converged saddles that lead to the products, and those were at most 0.5 eV lower.", "As a test of the program alone, VASP made r²SCAN+rVV10 single points on the same structures for 1099 steps of smaller fragments without spin. Its barriers differed from our DFT code's by a mean 0.004 eV (0.6% of their mean size), and by at most 0.03."], "outcome": "The top is a saddle that was converged on DFT's forces, with a negative curvature along its mode. DFT relaxations from its two sides gave the structures before and after it. Those could stop at 0.05 eV/Å, so either may be a shelf and no true minimum.", "top_above_the_reactants_eV": {"rev-vdW-DF2": 1.12, "r²SCAN+rVV10": 1.19, "optB88-vdW": 1.24, "RPBE": 1.34, "range": "0.22 eV, 18% of their mean size (0.12 eV without RPBE)"}, "reaction_energy_eV": {"rev-vdW-DF2": 0.02, "r²SCAN+rVV10": -0.11, "optB88-vdW": 0.11, "RPBE": 0.15, "range": "0.26 eV, of values near zero (0.22 eV without RPBE)", "signs": "differ"}, "rates": {"about": "By transition-state theory, at kT/h over the highest in free energy of the top and the two sides, with no tunnelling, diffusion or count of equivalent paths. Where two fragments meet, a constant is per site, and is to be multiplied by both coverages. The adsorbate's atoms vibrate harmonically on a rigid slab, with imaginary modes and those under 50 cm⁻¹ raised to that, which understates the entropy of what is loosely bound.", "°C": [200, 300, 400], "forward": {"rev-vdW-DF2_zero_point_change_to_the_top_eV": -0.2, "rev-vdW-DF2_prefactor_over_the_top_at_300_°C_per_s": "8.0e+12", "log10_rate_constant_per_s": {"rev-vdW-DF2": [3.0, 4.8, 6.1], "r²SCAN+rVV10": [2.2, 4.1, 5.5], "optB88-vdW": [1.7, 3.8, 5.2], "RPBE": [0.7, 2.9, 4.5], "range": [2.3, 1.9, 1.6], "range_without_RPBE": [1.3, 1.0, 0.9]}}, "backward": {"rev-vdW-DF2_zero_point_change_to_the_top_eV": -0.14, "rev-vdW-DF2_prefactor_over_the_top_at_300_°C_per_s": "5.2e+12", "log10_rate_constant_per_s": {"rev-vdW-DF2": [2.5, 4.3, 5.6], "r²SCAN+rVV10": [0.4, 2.5, 4.1], "optB88-vdW": [2.2, 4.1, 5.4], "RPBE": [1.6, 3.6, 5.0], "range": [2.1, 1.8, 1.5], "range_without_RPBE": [2.1, 1.8, 1.5]}}}, "in_rev-vdW-DF2": {"apart": {"CH3N(CH3)CH2CHN(CH3)CH3*": "N to 1 Co (×2); C to 2 Co; H to 1 Co", "O*": "O to 3 Co", "CH3N(CH3)CHCHN(CH3)CH3*": "N to 1 Co (×2); C to 1 Co; C to 2 Co; H to 1 Co", "OH*": "O to 3 Co"}, "along_the_path": {"before": {"eV_against_the_top_on_the_structures_mesh": -1.17, "parting_C12–H14_Å": 1.1, "forming_H14–O24_Å": 2.5, "bonded": "N to 1 Co (×2); C to 2 Co; H to 1 Co; O to 3 Co"}, "top": {"eV_against_the_top_on_the_structures_mesh": 0.0, "parting_C12–H14_Å": 1.51, "forming_H14–O24_Å": 1.27, "bonded": "N to 1 Co (×2); C to 2 Co; H to 1 Co; C to 1 Co; O to 3 Co"}, "after": {"eV_against_the_top_on_the_structures_mesh": -0.85, "parting_C12–H14_Å": 4.19, "forming_H14–O24_Å": 0.98, "bonded": "N to 1 Co (×2); C to 2 Co; C to 1 Co; O to 2 Co"}}, "at_the_top": {"bonds_to_the_slab_Å": {"N5–Co(s)": [2.1], "C10–Co(s)": [2.01, 2.17], "H11–Co(s)": [1.83], "C12–Co(s)": [2.15], "N15–Co(s)": [2.19], "O24–Co(s)": [1.91, 1.95, 2.11]}, "own_bonds_Å": {"C1–N5": 1.47, "N5–C6": 1.48, "N5–C10": 1.47, "C10–C12": 1.48, "C12–N15": 1.49, "N15–C16": 1.48, "N15–C20": 1.48}, "bader_charge_e": -1.08, "bader_charges_e": {"C1": 0.3, "N5": -0.96, "C6": 0.3, "C10": 0.05, "C12": 0.05, "N15": -0.92, "C16": 0.29, "C20": 0.28, "O24": -1.05}, "work_function_eV": {"clean": 5.21, "with_it": 3.34}, "d_band_centre_of_the_bonded_atoms_when_clean_eV": -1.39, "moment_of_the_cell_μB": {"clean": 106.89, "with_it": 105.64}, "largest_move_of_a_slab_atom_Å": 0.18, "wavenumbers_cm-1": "1527i 89 98 107 147 167 176 186 207 216 247 266 278 292 315 325 352 376 415 442 458 489 519 532 542 726 792 849 955 957 993 1009 1048 1068 1074 1093 1112 1130 1139 1144 1160 1211 1227 1236 1262 1307 1374 1378 1401 1408 1411 1414 1421 1425 1430 1438 1440 1451 2530 2862 2867 2870 2873 2879 2942 2951 2986 2994 3008 3010 3022 3042", "structure_Å": "C1 0.00 0.00 2.88; H2 -0.89 0.38 2.34; H3 -0.05 -1.10 2.92; H4 0.00 0.40 3.91; N5 1.23 0.38 2.17; C6 2.40 -0.04 2.95; H7 2.38 -1.14 3.06; H8 3.33 0.23 2.42; H9 2.39 0.44 3.95; C10 1.30 1.77 1.71; H11 2.39 2.09 1.80; C12 0.37 2.81 2.22; H13 -0.10 2.55 3.19; H14 -1.00 3.06 1.65; N15 1.00 4.17 2.27; C16 2.25 4.22 3.07; H17 2.06 3.85 4.10; H18 3.05 3.63 2.60; H19 2.59 5.26 3.11; C20 0.07 5.13 2.91; H21 -0.06 4.87 3.98; H22 0.50 6.14 2.83; H23 -0.91 5.11 2.42; O24 -2.15 3.50 1.37; Co(s) 1.28 0.02 0.10; Co(s) 0.10 2.24 0.17; Co(s) 2.56 2.20 -0.01; Co(s) 1.31 4.44 0.12; Co(s) -2.45 2.16 0.04; Co(s) -3.63 4.35 0.12; Co(s) -1.20 4.43 -0.07"}}, "run_times": ["a search for a fragment's poses with the learned potential PET-MAD (87 atoms): 512 s on 16 vCPUs (AMD EPYC).", "a search for a step's saddles with the learned potential PET-MAD (88 atoms): 2,684 s on 16 vCPUs (AMD EPYC).", "rev-vdW-DF2 search for a saddle and its ends in our DFT code, with the learned potential PET-MAD choosing the steps, 2 runs (88 atoms): 1,021 to 2,539 s each on 16 vCPUs (Intel Xeon).", "rev-vdW-DF2 relaxation of a slab in our DFT code (64 atoms): 82 s on 16 vCPUs (Intel Xeon).", "rev-vdW-DF2 single point on a slab in our DFT code, with a search for lower electronic states, 3 runs (64 to 88 atoms): 138 to 374 s each on 16 vCPUs (Intel Xeon).", "r²SCAN+rVV10 single point on a slab in our DFT code, with a search for lower electronic states, 2 runs (64 to 88 atoms): 241 to 384 s each on 16 vCPUs (AMD EPYC).", "optB88-vdW single point on a slab in our DFT code, with a search for lower electronic states, 2 runs (64 to 88 atoms): 277 to 356 s each on 16 vCPUs (Intel Xeon).", "RPBE single point on a slab in our DFT code, with a search for lower electronic states, 2 runs (64 to 88 atoms): 124 to 403 s each on 16 vCPUs (AMD EPYC, Intel Xeon).", "searches for saddles and their ends with a learned potential, and not DFT (88 atoms): 25 s on one shared H100.", "rev-vdW-DF2 force constants of an adsorbate by finite differences in our DFT code, 4 runs (88 atoms): 740 to 1,700 s each on 16 vCPUs (AMD EPYC, Intel Xeon)."]}